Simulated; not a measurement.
{"step": "Ru(Me-amd)2(CO)2* → Ru(CH3NC(CH3)NCH2)(Me-amd)(CO)2* + H*", "covered_by": "O*, 10 in the cell, or 5.9 a nm²", "abbreviations": {"Me-amd": "N,N'-dimethylacetamidinate, C4H9N2"}, "face": "Ru(10-15)", "about": "Part of a network of reactions for the thermal atomic layer deposition of Ru on itself. The slab was cut from the crystal at rev-vdW-DF2's lattice (a = 2.711, c = 4.276 Å), and is 7.2 Å thick, with its lowest 50% of atoms held. It has narrow (0001) terraces, between steps of both close-packed sorts. In rev-vdW-DF2's tests of this slab with Cl, CO and an adatom, a finer k-mesh than the energies' moved an energy of adsorption by up to 0.01 eV (0.6%), a wider cell (where the site was the same) by 0.01 eV (0.6%), and more held layers by 0.13 eV (7.0%), where the percentages are of those energies' mean size.", "method": "Plane-wave PAW DFT in our DFT code. rev-vdW-DF2 made the structures and vibrations, from starts that learned potentials proposed, and r²SCAN+rVV10, optB88-vdW and RPBE are single points on those structures. optB88-vdW is close kin to rev-vdW-DF2, so their agreement shows little. RPBE has no dispersion, so it binds large fragments too weakly, to the slab and to each other. A star marks what is adsorbed. Energies are electronic, with no zero-point energy unless they say so. PET-MAD ran with D3 dispersion. The slab is Ru100, with its lowest 50 atoms held, in a cell of 1.69 nm² by 25 Å, with a dipole correction. Its k-mesh is 2×2 shifted for structures and 2×2 shifted for energies, which are extrapolated from a Gaussian smearing of 0.2 eV. Each energy had a search for lower electronic states. rev-vdW-DF2's also tested for a magnet, and the other methods have spin only where it found one. In a bond or a structure the slab's atoms are marked (s) and the layer's (l), and z is from the slab's highest atom under the layer alone. Atoms count as bonded within 1.22 times the sum of their covalent radii plus 0.1 Å, and hollows of different stacking aren't told apart. Wavenumbers are with the slab held still, so by the reduced mass the stretch of a bond to one of its atoms is too low, by up to about half where that atom is much the lighter. The layer is held still too, so the stretch of a heavy atom's bond to one of its light atoms can be several times too low. The layer's copies are spectators, and whatever the equation names is added to them. Every structure has that same count, which stay whole on the slab but are arranged anew, and its energy is taken against the layer alone, as its own search arranged it, which needn't be the lowest way. What is added can squeeze the spectators into the rest of a small cell, which can cost more than on a wide face at this coverage. Only a metal atom that is added, bare or in a complex, may bond to spectators, and not if one of its ligands is their like. Any other bond to one counts as another species, and so as another step. Whether such a layer would form, or last at a process's temperature, isn't tested here. Each reactant and product is at its lowest found, in a cell of its own with the whole layer. But Ru(Me-amd)2(CO)2* was sought by landing the free molecule, so a lower form may lie behind a barrier. A path may pass through such a form, and the values still count from the given one.", "the_layer_alone_in_rev-vdW-DF2": {"copies_by_their_bonds": {"O to 3 Ru": 8, "O to 2 Ru": 2}}, "search": "The learned potential PET-MAD began 18 scans and 40 guesses with the bonds half made, tried tops in 112 further arrangements of the spectators, and refined the lowest. DFT tried 2 of its lowest paths, and a lower one may exist. Moves between sites, of the spectators too, are taken to be faster than the step.", "known_errors": ["Against 15 barriers of small molecules on Ru, Rh, Ir and NiAl, derived from measurements (three are those of functionals that match molecular beams, one of them RPBE), the mean absolute error was 0.41 eV (46% of the mean size) in rev-vdW-DF2, 0.50 (55%) in r²SCAN+rVV10, 0.35 (39%) in optB88-vdW and 0.16 (18%) in RPBE. On average rev-vdW-DF2 put the 7 from the gas 0.56 eV (77%) too low, the 5 splittings on the surface 0.29 eV (31%) too low and the 3 recombinations 0.28 eV (22%) too high. In rev-vdW-DF2, 29 differences between them of over 0.2 eV (0.87 on average) were 58% off, and 86% had the right sign. So rev-vdW-DF2 missed our pass mark (0.2 eV and 25%, with differences under 50% off and 85% right in sign). RPBE met it. Trends between faces are barely tested. No measured case had a halogen, a precursor or a large ligand, or was on Mo or a silicide.", "In all 26 whole reactions that were checked against tabulated enthalpies (of metal halides, carbonyls and RuO₄), all four methods put the way from the gaseous precursor to the film too far uphill, by a mean 1.6 to 1.9 eV a molecule (47% to 57% of the mean size). Their spread doesn't show this error, and how it's shared among the steps is unknown.", "That check is of clean faces. Among spectators only two values were checked, water's binding among O on Ru and CO's barrier to burning among O on Rh (with 0.44 of a layer, against the measured 0.5), and the mean absolute error was 0.18 eV (20% of the mean size) in rev-vdW-DF2, 0.33 (37%) in r²SCAN+rVV10, 0.18 (21%) in optB88-vdW and 0.27 (30%) in RPBE. These are too few for a pass.", "A lower arrangement may exist. A fragment that is no step's reactant has seldom had such a start.", "Of 161 random states and tops on covered faces, a search twice as long from another seed found one lower by over 0.1 eV for 29 (18%), by 1.12 eV at most, and only a higher one for 25. It found one for 1 of the 2 that had none.", "In 14 random cases with no spin in the narrower cells, VASP's r²SCAN+rVV10 gave the saddles' heights over their two ends within 0.008 eV of this program's on average (1.0% of their mean size), and 0.04 eV at worst."], "outcome": "The top is a saddle that was converged on DFT's forces, with a negative curvature along its mode. DFT relaxations from its two sides gave the structures before and after it. Those could stop at 0.05 eV/Å, so either may be a shelf and no true minimum.", "top_above_the_reactants_eV": {"covered": {"rev-vdW-DF2": 1.09, "r²SCAN+rVV10": 1.29, "optB88-vdW": 1.15, "RPBE": 1.04, "range": "0.25 eV, 22% of their mean size (0.20 eV without RPBE)"}, "clean": {"rev-vdW-DF2": 0.73, "r²SCAN+rVV10": 0.82, "optB88-vdW": 0.87, "RPBE": 0.93}}, "top_above_the_free_molecule_eV": {"covered": {"rev-vdW-DF2": -2.79, "r²SCAN+rVV10": -3.41, "optB88-vdW": -2.78, "RPBE": 1.45, "range": "4.86 eV, 186% of their mean size (0.63 eV without RPBE)", "signs": "differ, but only by RPBE's"}, "clean": {"rev-vdW-DF2": -4.94, "r²SCAN+rVV10": -5.62, "optB88-vdW": -4.67, "RPBE": -0.96}}, "rise_of_the_top_from_the_clean_face_eV": {"rev-vdW-DF2": 2.15, "r²SCAN+rVV10": 2.21, "optB88-vdW": 1.89, "RPBE": 2.41, "range": "0.52 eV, 24% of their mean size (0.32 eV without RPBE)", "signs": "agree"}, "entrance": "PET-MAD pressed the molecule through the layer onto the slab and lifted it off in several ways, and DFT relaxed only the highest point of the lowest one or two, with the height of its centre held and springs that keep its bonds from stretching far, which can raise it. A point whose layer then moved by over 0.8 Å is passed over, so the easiest way in may be lower. It lay 2.1 Å from the slab, and at -0.88 eV against the free molecule in rev-vdW-DF2. So no clear barrier over the gas was seen, but the potential may hide one further in.", "rates": {"about": "By transition-state theory, at kT/h over the highest in free energy of the top and the two sides, with no tunnelling, diffusion or count of equivalent paths. Where two fragments meet, a constant is per site, and is to be multiplied by both coverages. The adsorbate's atoms vibrate harmonically on a rigid slab, with imaginary modes and those under 50 cm⁻¹ raised to that, which understates the entropy of what is loosely bound. They leave out the layer's own vibrations and the entropy of its arrangements. The products apart have no energy here, so no rise to them is counted.", "°C": [200, 300, 400], "forward": {"rev-vdW-DF2_zero_point_change_to_the_top_eV": -0.19, "rev-vdW-DF2_prefactor_over_the_top_at_300_°C_per_s": "4.5e+12", "log10_rate_constant_per_s": {"rev-vdW-DF2": [3.0, 4.7, 6.0], "r²SCAN+rVV10": [0.9, 3.0, 4.5], "optB88-vdW": [2.3, 4.2, 5.5], "RPBE": [3.5, 5.1, 6.3], "range": [2.6, 2.1, 1.8], "range_without_RPBE": [2.1, 1.7, 1.5]}}, "from_the_gas": {"about": "Of an ideal gas that is trapped at every collision, and then either leaves or takes this step, on 15 sites a nm². It assumes a free way to where the path begins, which may be a ready hole in the layer, so the real chance may be orders of magnitude lower.", "collisions_per_site_and_s_at_10_Pa": [4500.0, 4100.0, 3700.0], "log10_chance_per_collision_if_the_way_in_is_free": {"rev-vdW-DF2": [0.0, 0.0, 0.0], "r²SCAN+rVV10": [0.0, 0.0, 0.0], "optB88-vdW": [0.0, 0.0, 0.0], "RPBE": [-26.8, -24.3, -22.5], "range": [26.8, 24.3, 22.5], "range_without_RPBE": [0.0, 0.0, 0.0]}}}, "in_rev-vdW-DF2": {"apart": {"Ru(Me-amd)2(CO)2*": "Ru to 2 Ru; N to 1 Ru (×4); C to 1 Ru (×2)"}, "along_the_path": {"before": {"eV_against_the_top_on_the_structures_mesh": -1.06, "parting_C17–H20_Å": 1.11, "bonded": "Ru to 3 Ru; N to 1 Ru (×4); C to 1 Ru (×2); O to 1 Ru"}, "top": {"eV_against_the_top_on_the_structures_mesh": 0.0, "parting_C17–H20_Å": 1.51, "bonded": "Ru to 3 Ru; N to 1 Ru (×3); C to 1 Ru (×2); H to 2 Ru; N to 2 Ru"}, "after": {"eV_against_the_top_on_the_structures_mesh": -0.74, "parting_C17–H20_Å": 2.54, "bonded": "Ru to 3 Ru; N to 1 Ru (×3); C to 1 Ru (×3); H to 4 Ru; N to 2 Ru"}}, "at_the_top": {"bonds_to_the_slab_Å": {"Ru1–Ru(s)": [2.79, 3.04, 3.09], "N6–Ru(s)": [2.09], "C7–Ru(s)": [2.17], "N12–Ru(s)": [2.06], "H20–Ru(s)": [1.72, 1.93], "N21–Ru(s)": [2.1], "N27–Ru(s)": [2.09, 2.48], "C32–Ru(s)": [1.99]}, "own_bonds_Å": {"Ru1–N6": 2.1, "C2–N6": 1.47, "N6–C7": 1.4, "C7–C8": 1.5, "Ru1–N12": 2.15, "C7–N12": 1.45, "N12–C13": 1.47, "Ru1–N21": 2.33, "C17–N21": 1.46, "N21–C22": 1.4, "C22–C23": 1.5, "C22–N27": 1.33, "N27–C28": 1.48, "Ru1–C32": 2.03, "C32–O33": 1.21, "Ru1–C34": 1.85, "C34–O35": 1.16}, "bader_charge_e": -0.56, "bader_charges_e": {"Ru1": 0.88, "C2": 0.31, "N6": -0.99, "C7": 0.57, "C8": 0.03, "N12": -0.98, "C13": 0.33, "C17": 0.18, "N21": -1.01, "C22": 0.89, "C23": 0.01, "N27": -1.1, "C28": 0.3, "C32": 0.64, "O33": -1.11, "C34": 0.92, "O35": -1.12}, "work_function_eV": {"the_layer_alone": 5.87, "with_it": 4.43}, "wavenumbers_cm-1": "890i 58 73 81 94 97 110 112 129 134 142 174 175 196 200 210 216 221 227 238 247 254 264 287 291 306 334 353 365 367 376 393 430 442 457 487 500 506 516 526 528 539 551 572 625 655 734 785 854 883 927 984 996 1009 1012 1059 1079 1082 1092 1094 1101 1120 1121 1139 1203 1210 1251 1301 1347 1359 1371 1388 1395 1397 1403 1411 1420 1426 1426 1433 1434 1435 1440 1449 1464 1612 1629 1942 2923 2926 2927 2929 2940 2944 3003 3004 3006 3007 3014 3016 3018 3034 3038 3057 3060", "to_the_nearest_spectators_Å": ["H9–O(l) 2.24", "H18–O(l) 2.29", "H4–O(l) 2.56"], "structure_Å": "Ru1 0.00 0.00 1.29; C2 -0.79 2.89 2.27; H3 -0.98 2.45 3.27; H4 -1.73 2.91 1.71; H5 -0.44 3.93 2.39; N6 0.20 2.08 1.56; C7 1.55 2.06 1.94; C8 2.14 2.94 3.00; H9 1.76 3.96 2.90; H10 3.23 2.98 2.89; H11 1.89 2.56 4.00; N12 1.97 0.68 1.82; C13 2.80 0.16 2.91; H14 3.05 -0.89 2.73; H15 3.75 0.71 2.98; H16 2.26 0.24 3.87; C17 1.45 -2.77 1.02; H18 1.56 -3.80 1.39; H19 2.08 -2.08 1.60; H20 2.61 -3.00 0.09; N21 0.07 -2.31 1.01; C22 -0.77 -2.95 1.93; C23 -0.21 -3.54 3.19; H24 -0.86 -3.32 4.05; H25 0.79 -3.15 3.40; H26 -0.15 -4.64 3.09; N27 -2.08 -3.02 1.66; C28 -3.01 -3.44 2.72; H29 -4.02 -3.49 2.29; H30 -2.76 -4.44 3.12; H31 -3.02 -2.70 3.54; C32 -2.03 0.07 1.19; O33 -2.95 0.21 1.96; C34 -0.36 -0.30 3.07; O35 -0.62 -0.50 4.19; Ru(s) 0.69 -0.37 -1.65; Ru(s) -1.87 -0.24 -0.77; Ru(s) 2.66 0.67 -0.12; Ru(s) 1.26 2.89 -0.05; Ru(s) 1.95 -2.75 -1.49; Ru(s) 4.04 -1.74 -0.17; Ru(s) -0.64 -2.65 -0.93; Ru(s) -1.82 -4.82 -0.03; Ru(s) -3.09 -2.54 -0.09; O(l) 1.53 4.70 0.80; O(l) 2.35 -5.63 0.26; O(l) -4.01 3.16 0.58"}}, "notes": ["Ru(Me-amd)2(CO)2* is bound differently on the clean face (Ru to 2 Ru; N to 1 Ru (×3); C to 1 Ru (×3); N to 2 Ru; O to 1 Ru), so the two faces' values are of unlike states.", "In RPBE the reactant lies above the free molecule at this structure, so barriers and rates from that state mean little there."], "doubts": ["Some of these results are doubtful; see the notes after them."], "notes_on_the_results": {"doubts": ["In rev-vdW-DF2 1 of 4 starts of Ru(Me-amd)2(CO)2* on the clean face didn't stay as they were. The lowest of those became Ru(Me-amd)(CO)2* + Me-amd*, 0.19 eV below the given state, which may be short-lived."]}, "run_times": ["a search for a fragment's layers with the learned potential PET-MAD (140 atoms): 4,876 s on 16 vCPUs (AMD EPYC).", "anneals by molecular dynamics, and relaxations with a learned potential, and not DFT (110 atoms): 48 s on one shared H100.", "relaxations with a learned potential, and not DFT (110 atoms): 1 s on one shared H100.", "rev-vdW-DF2 relaxation of a slab in our DFT code, 5 runs (110 atoms): 108 to 188 s each on 16 vCPUs (AMD EPYC).", "rev-vdW-DF2 single point on a slab in our DFT code, with a search for lower electronic states, 4 runs (110 to 145 atoms): 81 to 1,042 s each on 16 vCPUs (AMD EPYC).", "a search for a fragment's poses with the learned potential PET-MAD (135 atoms): 2,408 s on 16 vCPUs (AMD EPYC).", "a search for a step's saddles with the learned potential PET-MAD, 2 runs (135 to 145 atoms): 2,768 to 3,111 s each on 16 vCPUs (AMD EPYC, Intel Xeon).", "a search for a fragment's poses among spectators with the learned potential PET-MAD (145 atoms): 2,497 s on 16 vCPUs (AMD EPYC).", "rev-vdW-DF2 search for a saddle and its ends in our DFT code, with the learned potential PET-MAD choosing the steps (145 atoms): 8,702 s on 16 vCPUs (Intel Xeon).", "r²SCAN+rVV10 single point on a slab in our DFT code, with a search for lower electronic states, 2 runs (110 to 145 atoms): 335 s each on 16 vCPUs (AMD EPYC).", "optB88-vdW single point on a slab in our DFT code, with a search for lower electronic states, 2 runs (110 to 145 atoms): 89 to 96 s each on 16 vCPUs (AMD EPYC).", "RPBE single point on a slab in our DFT code, with a search for lower electronic states, 2 runs (110 to 145 atoms): 61 to 89 s each on 16 vCPUs (AMD EPYC, Intel Xeon).", "rev-vdW-DF2 force constants of an adsorbate by finite differences in our DFT code, 6 runs (145 atoms): 1,054 to 2,122 s each on 16 vCPUs (AMD EPYC, Intel Xeon)."]}